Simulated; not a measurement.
{"material": "amorphous SiO₂/largely crystalline HfO₂ with an oxide layer of Be, at 10.9×10¹⁴ cations/cm²", "family": "thinner and thicker dipole layers between amorphous silica and largely crystalline hafnia", "design": {"dopant": "Be", "codopant": null, "share": 50, "cations": 12}, "added_cations_1e14_per_cm2": {"Be": 10.88}, "method": "Learned potentials made this structure. NEP89 quenched the two films, and PET-MAD relaxed them, and then, with every mass set to 25 u, melted the middle of the stack at 5000 K, held it at 3200 K for 4.5 ps, cooled it to 1400 K in 9 ps and then to 100 K, and relaxed it. r²SCAN at 500 eV (PAW, Γ point, dipole correction) then relaxed it for up to 12 steps, towards 0.12 eV/Å. Atoms tagged 0 stayed where the potentials put them, and those tagged 2 moved as one body. The undoped stacks' and crystalline oxides' values were calculated beforehand in the DFT code, with the same PAW files. A threshold shift is the vacuum step of a blank, which is the same stack with a layer of HfO₂, less this stack's. The blank's layer has as many cations as this one. What HSE06 adds to the blank is taken from a blank with eight. No cell was tested for whether bonds still join the silica to the hafnia.", "check_against_measurements": "At this dose the method failed its check. With La, Al and Y, mean shifts from the blank were 0.37 V off, where predicting no shift gives 0.29, though the three came out in the measured order. From the stack with no layer, which wasn't the check's zero, they were 0.20 V off. The measured values were interpolated or scaled from other doses, and the other elements and quantities are unchecked at this one. No measured shift was compared for Be.", "limits": "There is no silicon channel, gate metal or fixed charge, and the layer was put at the interface by hand. The potentials have no explicit long-range electrostatics. PET-MAD's energies favour large dipoles more than r²SCAN's do, so it probably exaggerates differences between layers. The slab's free faces can set its gap. The melt's height is fixed by an assumed volume for each oxide, which the added thickness mostly repeats.", "note": "This is one small glass. Its step scatters from glass to glass by 0.6 to 1.2 V, depending on the layer, so only the mean of many is a prediction. A state's shares are as the DFT code divides it among the atoms, and another division would give other shares.", "zero_of_the_shifts": "The blank only adds HfO₂ to HfO₂, which should shift nothing, yet its vacuum step lies 0.41 ± 0.05 V from that of the stack with no layer, for an unknown cause. So the zero of these shifts is unsure by about that much, and those from the blank were mostly more negative than the measured ones. This layer's mean shift is negative from the blank and positive from the stack with no layer, so the calculation doesn't show which way it moves a threshold.", "threshold_shift_of_all_cells_V": {"mean": -0.054, "standard_error": 0.084, "cells": 128, "mean_from_the_stack_with_no_layer": 0.356}, "r2SCAN": {"vacuum_step_hafnia_less_silica_eV": -0.591, "slab_gap_eV": 4.041, "highest_filled_state_shares": {"Si": 0.0, "O": 0.95, "Hf": 0.05, "Be": 0.0}, "lowest_empty_state_shares": {"Si": 0.0, "O": 0.41, "Hf": 0.58, "Be": 0.01}, "threshold_shift_V": -0.912, "largest_force_left_eV_per_angstrom": 0.077, "dopants": {"Be": {"effective_coordination_number": 3.21, "oxygen_bond_angstrom": 1.586, "share_of_its_oxygens_on_Si": 0.3, "share_of_its_oxygens_on_Hf": 0.83}}, "Si_O_Si_bridges": 42, "oxygens_on_one_Si": 12, "O_O_bonds": 0}, "structure_from_the_learned_potentials": {"cell_angstrom": [10.5, 10.5, 28.0], "elements": "Si O O Si O O Si O O O O O O O O O O O Si Si O Si O O O O Si Si O O Si O O Si Si O Si O Si Si O O O O Si Si O O O O O O O Si Si O O O Si Si Si O O Si O O O Si O O O Si O O O O Hf O O O O Hf O O O O Hf O O O O O O Hf O Hf O O Hf O O O O Hf Hf Hf Hf Hf O Hf Hf Hf Hf O Hf Hf Hf O Hf O O O O Hf O Hf O O O O O O O O O O Hf O O Hf O Hf O O Be O O Be O O O O Be Be Be O O Be O O Be Be Be Be Be O Be O", "tags": "001001101000110110010000100110111011001001111000011011011100100101110101111211211112112222121222212212221121211121221122111221112212122211222112111111111111111111111111", "positions_angstrom": [[9.808, 4.388, 6.007], [6.827, 3.411, 7.801], [9.49, 5.915, 11.859], [0.954, 9.727, 6.455], [6.502, 7.398, 5.459], [4.795, 6.753, 9.97], [2.989, 4.479, 9.12], [2.878, 5.903, 8.363], [8.624, 7.337, 9.8], [0.759, 0.532, 5.469], [5.803, 4.938, 6.011], [9.678, 7.114, 7.463], [0.153, 8.477, 16.944], [4.232, 0.799, 11.462], [9.866, 4.404, 7.622], [2.912, 8.295, 9.184], [9.394, 1.488, 11.833], [4.779, 7.23, 7.296], [6.358, 0.833, 6.443], [8.637, 0.206, 11.183], [8.28, 4.0, 5.613], [10.03, 7.358, 5.9], [0.396, 3.266, 5.515], [7.738, 0.859, 7.342], [6.438, 4.571, 10.32], [0.888, 8.255, 5.774], [6.811, 3.658, 6.205], [9.964, 6.729, 10.526], [2.134, 9.832, 11.154], [4.859, 0.7, 7.159], [0.138, 4.179, 9.001], [2.838, 7.313, 11.643], [6.011, 2.107, 12.688], [3.263, 0.778, 7.593], [5.89, 3.53, 9.163], [3.165, 4.814, 10.728], [3.914, 7.117, 8.639], [10.159, 9.804, 7.477], [5.775, 1.299, 11.305], [6.037, 6.415, 6.654], [4.265, 3.652, 8.62], [0.402, 3.603, 12.557], [5.938, 2.084, 9.907], [1.657, 3.665, 8.806], [6.153, 9.272, 18.08], [0.844, 1.93, 6.32], [7.196, 6.24, 7.813], [6.655, 10.052, 5.462], [10.175, 5.834, 5.333], [1.586, 1.795, 11.157], [0.258, 5.649, 9.648], [2.39, 1.992, 6.883], [0.526, 7.938, 10.676], [2.763, 0.764, 10.744], [7.415, 8.677, 5.856], [9.088, 9.519, 12.278], [9.991, 3.163, 10.068], [3.107, 0.905, 9.181], [9.21, 0.554, 7.989], [8.287, 7.394, 8.231], [0.125, 2.506, 11.438], [6.299, 2.237, 5.598], [8.869, 8.301, 5.212], [2.092, 8.336, 10.604], [10.222, 1.77, 7.519], [8.105, 3.936, 13.089], [6.998, 0.194, 11.295], [3.905, 6.172, 11.218], [7.6, 8.695, 7.498], [9.039, 0.22, 9.593], [2.43, 9.941, 7.123], [4.921, 5.972, 14.179], [0.518, 1.364, 17.035], [5.102, 7.491, 14.719], [6.54, 5.524, 19.225], [6.217, 9.049, 22.777], [4.496, 1.84, 18.635], [2.834, 5.696, 19.052], [2.719, 9.052, 22.779], [4.538, 9.2, 17.691], [0.937, 5.583, 17.125], [7.973, 4.329, 15.268], [8.725, 7.307, 18.13], [4.463, 6.646, 20.775], [7.102, 2.394, 14.872], [2.161, 7.694, 15.142], [4.462, 2.649, 22.351], [9.715, 6.61, 22.736], [0.965, 9.371, 20.966], [2.715, 3.797, 22.788], [6.315, 2.688, 19.137], [6.213, 1.356, 22.722], [6.962, 8.952, 16.692], [2.716, 10.486, 21.245], [0.958, 1.401, 20.766], [6.217, 10.487, 21.249], [4.461, 1.396, 20.765], [1.628, 3.79, 15.531], [9.717, 10.49, 21.252], [9.717, 9.054, 22.784], [3.496, 3.332, 17.868], [4.466, 9.369, 20.96], [7.966, 1.4, 20.77], [4.467, 7.903, 22.355], [1.12, 10.195, 18.237], [8.821, 7.939, 16.102], [0.963, 2.648, 22.356], [1.571, 1.433, 15.25], [6.21, 3.797, 22.778], [0.22, 6.836, 18.564], [7.766, 4.07, 18.58], [7.154, 5.422, 12.07], [7.968, 7.903, 22.356], [2.035, 8.242, 18.681], [6.214, 5.237, 21.255], [2.714, 5.238, 21.261], [2.936, 5.012, 17.122], [5.128, 1.321, 16.856], [0.966, 7.905, 22.361], [9.713, 1.358, 22.726], [3.392, 1.78, 14.569], [2.825, 0.472, 19.048], [3.997, 6.784, 17.046], [9.715, 5.24, 21.262], [7.969, 6.649, 20.774], [3.777, 8.597, 15.866], [9.96, 10.217, 19.157], [6.435, 0.124, 18.974], [7.966, 4.123, 20.969], [7.97, 9.372, 20.963], [8.601, 2.165, 18.281], [2.716, 6.61, 22.732], [9.634, 5.167, 19.156], [2.711, 1.355, 22.717], [0.965, 4.124, 20.974], [6.219, 6.607, 22.726], [5.266, 1.39, 14.954], [8.905, 6.137, 15.435], [4.461, 4.12, 20.964], [7.964, 2.651, 22.356], [9.713, 3.8, 22.788], [3.911, 7.48, 18.933], [0.435, 0.526, 14.0], [0.961, 6.651, 20.778], [0.062, 5.062, 12.712], [1.042, 5.769, 13.715], [6.359, 5.254, 14.202], [9.724, 2.22, 17.273], [3.61, 5.208, 14.806], [6.942, 4.436, 16.863], [4.845, 5.86, 12.492], [7.269, 7.31, 12.256], [0.375, 4.375, 16.276], [7.986, 8.447, 12.925], [2.09, 4.828, 14.417], [7.763, 8.698, 14.441], [9.602, 3.544, 16.35], [7.483, 1.505, 19.165], [10.492, 8.456, 14.395], [6.178, 7.983, 19.055], [6.373, 8.857, 15.066], [1.015, 7.214, 14.214], [7.416, 6.924, 19.208], [10.204, 9.768, 13.503], [7.269, 2.665, 13.362], [2.134, 10.031, 16.068], [1.071, 8.794, 15.65], [5.169, 9.889, 14.892]]}, "structure_after_r2SCAN": {"cell_angstrom": [10.5, 10.5, 28.0], "elements": "Si O O Si O O Si O O O O O O O O O O O Si Si O Si O O O O Si Si O O Si O O Si Si O Si O Si Si O O O O Si Si O O O O O O O Si Si O O O Si Si Si O O Si O O O Si O O O Si O O O O Hf O O O O Hf O O O O Hf O O O O O O Hf O Hf O O Hf O O O O Hf Hf Hf Hf Hf O Hf Hf Hf Hf O Hf Hf Hf O Hf O O O O Hf O Hf O O O O O O O O O O Hf O O Hf O Hf O O Be O O Be O O O O Be Be Be O O Be O O Be Be Be Be Be O Be O", "tags": "001001101000110110010000100110111011001001111000011011011100100101110101111211211112112222121222212212221121211121221122111221112212122211222112111111111111111111111111", "positions_angstrom": [[9.808, 4.388, 6.007], [6.827, 3.411, 7.801], [9.511, 5.963, 11.836], [0.954, 9.727, 6.455], [6.502, 7.398, 5.459], [4.786, 6.756, 9.962], [2.984, 4.475, 9.112], [2.878, 5.903, 8.363], [8.624, 7.347, 9.79], [0.759, 0.532, 5.469], [5.803, 4.938, 6.011], [9.678, 7.114, 7.463], [0.085, 8.615, 16.757], [4.19, 0.876, 11.455], [9.866, 4.404, 7.622], [2.917, 8.309, 9.16], [9.291, 1.563, 11.794], [4.779, 7.23, 7.296], [6.358, 0.833, 6.443], [8.579, 0.257, 11.146], [8.28, 4.0, 5.613], [10.03, 7.358, 5.9], [0.396, 3.266, 5.515], [7.738, 0.859, 7.342], [6.415, 4.578, 10.278], [0.888, 8.255, 5.774], [6.811, 3.658, 6.205], [9.977, 6.763, 10.506], [2.156, 9.844, 11.154], [4.859, 0.7, 7.159], [0.141, 4.207, 9.0], [2.801, 7.324, 11.603], [5.998, 2.204, 12.596], [3.263, 0.778, 7.593], [5.881, 3.529, 9.146], [3.153, 4.812, 10.717], [3.914, 7.117, 8.639], [10.159, 9.804, 7.477], [5.74, 1.334, 11.264], [6.037, 6.415, 6.654], [4.265, 3.652, 8.62], [0.382, 3.616, 12.553], [5.925, 2.069, 9.849], [1.65, 3.668, 8.796], [6.072, 9.436, 17.901], [0.844, 1.93, 6.32], [7.196, 6.24, 7.813], [6.655, 10.052, 5.462], [10.175, 5.834, 5.333], [1.508, 1.79, 11.109], [0.274, 5.685, 9.626], [2.39, 1.992, 6.883], [0.516, 7.996, 10.605], [2.728, 0.795, 10.737], [7.415, 8.677, 5.856], [9.078, 9.553, 12.163], [9.963, 3.214, 10.061], [3.091, 0.91, 9.175], [9.21, 0.554, 7.989], [8.287, 7.394, 8.231], [0.071, 2.532, 11.431], [6.299, 2.237, 5.598], [8.869, 8.301, 5.212], [2.086, 8.365, 10.569], [10.222, 1.77, 7.519], [8.103, 4.0, 12.987], [6.943, 0.207, 11.272], [3.869, 6.187, 11.189], [7.6, 8.695, 7.498], [9.017, 0.241, 9.576], [2.43, 9.941, 7.123], [4.925, 6.071, 14.108], [0.432, 1.486, 16.839], [5.111, 7.596, 14.61], [6.439, 5.688, 19.028], [6.108, 9.22, 22.583], [4.402, 1.987, 18.465], [2.729, 5.879, 18.883], [2.609, 9.223, 22.584], [4.454, 9.374, 17.517], [0.874, 5.75, 16.949], [7.969, 4.425, 15.15], [8.631, 7.46, 17.954], [4.354, 6.817, 20.58], [7.072, 2.489, 14.785], [2.137, 7.801, 14.989], [4.352, 2.82, 22.156], [9.606, 6.781, 22.541], [0.856, 9.542, 20.771], [2.606, 3.968, 22.594], [6.222, 2.843, 18.945], [6.104, 1.527, 22.527], [6.881, 9.106, 16.522], [2.606, 10.657, 21.051], [0.848, 1.572, 20.571], [6.108, 10.658, 21.054], [4.352, 1.567, 20.571], [1.61, 3.905, 15.43], [9.607, 10.661, 21.057], [9.608, 9.225, 22.589], [3.435, 3.502, 17.734], [4.357, 9.54, 20.765], [7.856, 1.571, 20.575], [4.358, 8.073, 22.161], [1.015, 10.343, 18.059], [8.751, 8.062, 15.954], [0.854, 2.819, 22.161], [1.521, 1.531, 15.071], [6.101, 3.968, 22.584], [0.156, 6.985, 18.39], [7.683, 4.224, 18.425], [7.128, 5.482, 12.006], [7.859, 8.074, 22.162], [1.942, 8.401, 18.506], [6.104, 5.408, 21.06], [2.605, 5.409, 21.067], [2.876, 5.174, 16.978], [5.003, 1.466, 16.67], [0.857, 8.076, 22.166], [9.604, 1.529, 22.532], [3.329, 1.91, 14.366], [2.719, 0.634, 18.856], [3.937, 6.948, 16.894], [9.606, 5.411, 21.068], [7.859, 6.82, 20.579], [3.737, 8.735, 15.698], [9.844, 10.351, 18.953], [6.343, 0.293, 18.78], [7.857, 4.294, 20.774], [7.86, 9.542, 20.769], [8.519, 2.313, 18.105], [2.606, 6.78, 22.537], [9.55, 5.332, 18.965], [2.602, 1.526, 22.522], [0.855, 4.295, 20.779], [6.109, 6.778, 22.532], [5.204, 1.513, 14.784], [8.864, 6.266, 15.262], [4.352, 4.291, 20.769], [7.854, 2.822, 22.161], [9.604, 3.97, 22.593], [3.822, 7.667, 18.766], [0.397, 0.604, 13.82], [0.852, 6.822, 20.583], [0.055, 5.091, 12.677], [1.065, 5.829, 13.609], [6.347, 5.326, 14.097], [9.662, 2.357, 17.122], [3.613, 5.309, 14.723], [6.892, 4.607, 16.698], [4.831, 5.919, 12.437], [7.258, 7.364, 12.156], [0.355, 4.513, 16.136], [7.963, 8.514, 12.811], [2.106, 4.899, 14.317], [7.717, 8.842, 14.289], [9.582, 3.689, 16.222], [7.382, 1.671, 18.978], [10.484, 8.524, 14.216], [6.088, 8.155, 18.884], [6.324, 8.993, 14.917], [1.005, 7.287, 14.075], [7.319, 7.087, 19.021], [10.19, 9.822, 13.359], [7.262, 2.743, 13.287], [2.072, 10.148, 15.882], [1.036, 8.897, 15.481], [5.115, 10.016, 14.702]]}, "run_times": ["melt and quench of 2 cells with the learned potential PET-MAD, 64 runs (168 atoms): 2,757 to 4,748 s each on 4 vCPUs (AMD EPYC, Intel Xeon).", "r²SCAN relaxation, 128 runs (168 atoms): 110 to 756 s each on 16 vCPUs (AMD EPYC, Intel Xeon).", "HSE06 single point, 4 runs (168 atoms): 396 to 638 s each on 16 vCPUs (AMD EPYC, Intel Xeon)."]}